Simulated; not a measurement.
{"formula": "LaSc2Ag", "space_group": "P4mm", "property": "Bader charges", "method": {"name": "r²SCAN, with Bader's analysis of the density", "program": "our DFT code", "known_error": "In our tests on over 100 crystals, our DFT code's and VASP's mean charges of an element differed by 0.01 e in the median, and by about 0.3 e at most, in perchlorates, where our DFT code's match a calculation with all the electrons."}, "notes": ["A Bader charge is not an oxidation state: in a salt it's usually smaller, and in an alloy it also counts how the atoms share the space.", "Our own script averages the atoms' charges, and gives any maximum of the density on a bond between two like atoms of a non-metal or metalloid to those atoms.", "Electrons between the atoms, as in an electride, count as an atom's unless the density has a maximum there.", "The remaining notes are on the crystal's structure and ground state.", "r²SCAN can give a metal moments that are too large, or that the real one lacks, and can choose the wrong order."], "caution": "Some of these results are doubtful; see the notes after them.", "values": {"mean_charges_e": {"La": 0.57, "Sc": null, "Ag": -1.54}, "mean_basin_volumes_Å3": {"La": 30.2, "Sc": 20.8, "Ag": 29.7}, "electrons_outside_the_atoms_per_formula_unit": null}, "structure": {"cell": {"a": 3.453, "c": 8.685}, "sites": [["La", "1a", 0, 0, 0], ["Sc", "1a", 0, 0, 0.4437], ["Sc", "1b", 0.5, 0.5, 0.6861], ["Ag", "1b", 0.5, 0.5, 0.2675]], "relaxed_in": "r²SCAN", "starting_structure": "a calculated one from the Alexandria database"}, "ground_state": {"method": "r²SCAN", "program": "our DFT code", "energy_above_hull_meV_per_atom": 58, "magnetic_order": "ferromagnetic", "kind_of_order_is_decided_in_this_method": false}, "notes_on_the_results": {"notes": ["The density has maxima away from the nuclei, whose 0.24 electrons per formula unit belong to no atom.", "Some are so faint that a small change of the density could remove them. Sc has +0.61 e with them and about +0.49 without, so its charge is not settled.", "The basins leave out 2% of the cell, where the density is under 0.001 electrons per bohr³ or belongs to no atom.", "The remaining notes are on the crystal's structure and ground state.", "The magnetic order is undecided, since the lowest states are too close to rank with confidence."]}, "run_times": {"this_property": ["Our DFT code, r²SCAN single point with Bader charges (4 atoms, 2,048 k-points, spin-polarised): 5.4 min on 4 vCPUs (Intel Xeon)."]}}